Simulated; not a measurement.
{"formula": "GdVO4", "space_group": "P4/nbm", "property": "band gap and magnetic moments under pressure", "method": {"name": "r²SCAN, from cells of slightly less and more volume with the shape and atoms relaxed, at 0 K", "program": "dft", "known_error": "In our tests of r²SCAN on nine mostly stiff crystals without moments, the gap's dE/d ln V was on average 1.0 eV from the measured one and its dE/dP 7 meV per GPa, though a soft crystal's error per GPa can be many times that, and those tests say nothing of a magnet's slopes."}, "notes": ["The remaining notes are on the crystal's structure and ground state.", "The gap in r²SCAN is typically 20 to 30% too narrow, by our tests.", "r²SCAN can choose the wrong magnetic order, or give one to a crystal that really has none."], "caution": "Some of these results are doubtful; see the notes after them.", "structure": {"origin_choice": 2, "cell": {"a": 5.521, "c": 4.753}, "sites": [["Gd", "2a", 0.25, 0.25, 0], ["V", "2d", 0.75, 0.25, 0.5], ["O", "8m", 0.0815, 0.9185, 0.2641]], "relaxed_in": "r²SCAN", "starting_structure": "a calculated one from the Open Quantum Materials Database"}, "values": {"gap_slope_with_pressure_meV_per_GPa": -1.0, "gap_slope_with_log_volume_eV": 0.15, "least_direct_gap_slope_with_log_volume_eV": 0.08, "log_moment_slope_with_log_volume": 0.02, "hydrostatic_bulk_modulus_GPa": 147}, "measured": ["Measured on GdVO4 (I41/amd): bulk modulus 114.6 GPa (powder, ultrasonic measurements)."], "ground_state": {"method": "r²SCAN", "program": "dft", "energy_above_hull_meV_per_atom": 75, "band_gap_eV": 2.67, "magnetic_order": "antiferromagnetic"}, "notes_on_the_results": {"notes": ["With 2% less and more volume (steps of 0.02 in ln V), and the shape and atoms relaxed, in the same magnetic order, the pressure changes by +3.07 and −2.80 GPa, which is a bulk modulus of 147 GPa. Each 1% of volume changes a by 0.40% and c by 0.20%.", "The r²SCAN gap changes by −3 meV when squeezed and by +3 meV when stretched, so dE/d ln V is 0.15 eV and dE/dP is −1.0 meV per GPa.", "The least direct gap changes by −1 meV when squeezed and by +2 meV when stretched, so its dE/d ln V is 0.08 eV and its dE/dP is −0.6 meV per GPa.", "The integral of the spin density's size, which is 1.18 μB per atom, changes by −0.04% when squeezed and by +0.04% when stretched, so d ln m/d ln V is 0.02.", "A slope of under 1 eV in the volume is within the method's error, so even its sign is unsure.", "The remaining notes are on the crystal's structure and ground state.", "The crystal's relaxation began in space group P2/c with 12 atoms in the primitive cell, and ended within 0.03 Å of the higher symmetry of space group P4/nbm.", "The crystal lies 75 meV per atom above another structure of this formula, a measured one (COD 1527824) in space group I4_1/amd."]}, "run_times": {"this_property": ["r²SCAN relaxation in a fixed cell, 7 runs (12 atoms, 250 k-points, spin-polarised): from 16 s (1 step) to 41 s (3 steps) on 16 vCPUs, summing to 3.0 min.", "r²SCAN single point with band energies (12 atoms, 250 k-points, bands at 25 k-points, spin-polarised): 34 s on 4 vCPUs (Intel Xeon).", "r²SCAN single point with band energies, 2 runs (12 atoms, 250 k-points, bands at 67 k-points, spin-polarised): 15 to 21 s each on 16 vCPUs.", "Together these used 60 vCPU-minutes."]}}